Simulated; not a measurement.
{"formula": "KLiAgCl3", "space_group": "P2_1/m", "property": "band gap", "method": {"name": "HSE06, without phonons or spin–orbit coupling, but for the values that name the coupling", "program": "dft"}, "values": {"band_gap_eV": 4.35, "gap_type": "direct", "valence_top_at": "Γ", "conduction_bottom_at": "Γ", "least_direct_gap_eV": 4.35, "band_gap_with_spin_orbit_eV": 4.32}, "structure": {"cell": {"a": 7.946, "b": 4.016, "c": 9.198, "beta": 108.89}, "sites": [["K", "2e", 0.2025, 0.25, 0.2426], ["Li", "2e", 0.1461, 0.25, 0.6263], ["Ag", "2e", 0.6335, 0.25, 0.0924], ["Cl", "2e", 0.122, 0.25, 0.8793], ["Cl", "2e", 0.5148, 0.25, 0.7863], ["Cl", "2e", 0.8149, 0.25, 0.4944]], "relaxed_in": "r²SCAN+rVV10", "starting_structure": "a calculated one from the Alexandria database"}, "ground_state": {"method": "r²SCAN+rVV10", "program": "dft", "energy_above_hull_meV_per_atom": 29, "band_gap_eV": 3.33, "magnetic_order": "none"}, "notes_on_the_results": {"notes": ["The gap with spin–orbit coupling is HSE06's, less the 0.03 eV that the coupling takes from the gap in r²SCAN on this structure."], "on_the_method": {"known_error": "In our tests on ten ionic halides to which it gave 4 to 6 eV, HSE06 was 1.1 to 2.6 eV narrower than the measured band gap."}}, "run_times": {"this_property": ["HSE06 single point with band energies (12 atoms, 30 k-points, bands at 7 k-points): 18 s on 16 vCPUs (Intel Xeon).", "r²SCAN single point, 2 runs (12 atoms): 16 s (36 k-points) and 34 s (144 k-points) on 4 vCPUs (Intel Xeon).", "r²SCAN single point with band energies (12 atoms, 36 k-points, bands at 84 k-points): 10 s on 16 vCPUs (Intel Xeon).", "r²SCAN single point with band energies (12 atoms, 36 k-points, bands at 15 k-points): 17 s on 4 vCPUs (Intel Xeon).", "r²SCAN+SOC single point with band energies (12 atoms, 36 k-points, with a search for the band edges over many further k-points): 12 s on 16 vCPUs (Intel Xeon).", "Together these used 15 vCPU-minutes.", "Of these, the runs added for a study of the band edges with spin–orbit coupling (methods run: r²SCAN, r²SCAN+SOC) used 10 vCPU-minutes.", "A calculation may also rest on runs that weren't added for it."]}}